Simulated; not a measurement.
{"material": "amorphous Si₅₂Ba₃₀B₁₈ oxide", "nominal_atomic_percent": {"B": 6.9, "Ba": 11.49, "O": 61.69, "Si": 19.92}, "how_its_cells_were_made": "The learned potential PET-MAD-S 1.6 cooled 6 melts of about 100 atoms (starting temperature 4000 to 4400 K) at 110 to 120 K/ps, with its pressure corrected to DFT's, to 45% of their starting temperature, and then to 300 K in a few ps. VASP, in r²SCAN+rVV10 without spin, then relaxed each glass's atoms and volume at 0 K. Springs kept the hot anions from pairing. So fast a quench leaves more disorder than a real glass has, and the composition may really crystallise or unmix.", "cell": "Number 3 of 6. One cell's values scatter about the glass's.", "atoms_in_the_cell": {"B": 6, "Ba": 12, "O": 61, "Si": 20}, "structure": {"method": "A learned potential's quench, last relaxed in r²SCAN+rVV10 by our DFT code.", "cubic_cell_side_angstrom": 11.475, "positions_angstrom": {"B": [[0.73, 3.49, 10.09], [3.39, 1.67, 8.27], [8.9, 7.05, 2.86], [4.22, 9.42, 6.57], [4.43, 8.63, 9.02], [7.66, 1.5, 6.8]], "Ba": [[6.89, 10.95, 4.01], [11.05, 6.09, 0.55], [2.67, 0.52, 4.69], [8.45, 5.98, 6.12], [5.02, 2.93, 2.92], [2.03, 10.72, 9.55], [7.04, 9.74, 7.96], [0.02, 1.46, 1.85], [11.47, 9.39, 1.91], [5.41, 7.54, 3.49], [7.06, 5.89, 0.43], [11.24, 2.83, 6.64]], "O": [[3.28, 1.35, 0.74], [4.47, 3.63, 5.81], [2.33, 1.2, 7.61], [8.78, 1.83, 7.61], [6.83, 2.59, 6.55], [7.43, 0.25, 6.45], [3.82, 10.29, 0.4], [11.42, 4.3, 2.67], [5.01, 1.19, 5.17], [10.96, 3.95, 10.33], [10.05, 1.18, 9.72], [1.19, 8.11, 11.42], [9.57, 7.72, 1.91], [9.94, 10.81, 3.56], [5.32, 9.24, 10.03], [9.29, 8.52, 7.31], [8.83, 10.54, 10.76], [3.8, 6.15, 5.59], [8.55, 3.39, 9.76], [1.43, 6.31, 9.55], [3.36, 1.77, 9.69], [1.94, 11.11, 2.17], [9.13, 5.59, 2.73], [9.88, 4.14, 4.86], [8.4, 1.13, 0.85], [3.33, 6.48, 11.34], [9.96, 4.72, 7.93], [5.3, 9.25, 5.82], [0.55, 8.94, 7.16], [5.95, 5.41, 9.86], [2.92, 9.51, 5.98], [7.24, 1.71, 3.18], [5.05, 7.51, 8.41], [10.34, 10.78, 6.33], [4.24, 9.68, 7.95], [4.51, 0.05, 2.7], [10.7, 10.24, 8.88], [5.75, 8.49, 1.14], [5.85, 5.46, 7.19], [1.56, 5.47, 6.96], [6.37, 10.92, 0.24], [1.73, 4.96, 4.44], [7.43, 0.98, 9.81], [3.65, 3.85, 0.06], [1.53, 7.44, 5.17], [4.64, 1.93, 7.78], [2.09, 5.19, 1.76], [6.98, 3.42, 1.21], [9.37, 3.0, 2.37], [3.63, 5.24, 8.53], [11.44, 11.07, 11.28], [3.09, 8.37, 9.55], [1.42, 3.8, 8.93], [9.23, 5.88, 10.34], [2.14, 2.79, 3.01], [0.1, 1.04, 4.75], [8.04, 7.47, 3.8], [1.34, 2.73, 11.06], [0.68, 9.9, 4.7], [6.13, 5.33, 4.61], [4.72, 5.47, 1.91]], "Si": [[3.41, 11.38, 1.57], [1.55, 4.25, 2.99], [2.18, 6.01, 5.56], [10.28, 11.1, 10.2], [10.49, 9.54, 7.4], [5.25, 2.25, 6.31], [5.15, 5.9, 8.63], [5.33, 9.63, 0.14], [2.99, 2.45, 11.1], [2.26, 7.38, 10.52], [9.62, 4.62, 9.47], [7.91, 2.35, 1.89], [7.7, 0.17, 11.22], [8.66, 1.9, 9.22], [3.52, 5.27, 0.91], [1.42, 8.94, 5.79], [2.04, 5.25, 8.5], [9.87, 4.26, 3.29], [10.88, 11.07, 4.81], [5.1, 5.13, 5.79]]}}, "density": {"method": "The volume that VASP's r²SCAN+rVV10 gave after the learned potential's quench.", "known_error": "It was 4% from the measured density (root mean square) in 45 oxide glasses and dense films.", "g_per_cm3": 3.57}, "thermal_conductivity": {"method": "Calculated by the harmonic theory of Allen and Feldman, in r²SCAN+rVV10 without spin, by our plane-wave PAW DFT code. That relaxed the cell's atoms again at its volume, to 0.003 eV/Å, and found its force constants by perturbation theory, at 500 eV and Γ. They were interpolated to 4×4×4 wavevectors, with the long-ranged forces of the Born charges. A mode's diffusivity sums its couplings to the others by the heat flux, and we gave that sum's delta function a Gaussian's standard deviation of 1.3 meV, which is four spacings of the lower half of the modes. The modes have Bose–Einstein statistics, and the structure is frozen at every temperature. Anharmonicity, the long free paths of sound waves, any electrons' heat and a film's interfaces are left out.", "known_error": "It usually reads low, and it failed its check on films. For about 55 bulk oxide glasses at room temperature, it gave a median 0.8 of the measured value, and 0.65 to 1.1 for eight in ten. About a quarter of those were measured as diffusivities, which we multiplied by our own heat capacities. For 19 oxide and nitride films the median was 0.8 too, but that range was 0.5 to 1.6, and it predicted the changes between one laboratory's films no better than assuming none. In–Zn and In–Ga–Zn oxides read 0.45 to 0.75, and no oxide of Hf or Zr could be checked. Other temperatures are nearly unchecked, and the cold values can be much lower still, as Si₃N₄'s was at 100 K.", "cautions": ["Some of these results are doubtful; see the notes after them."], "at_300_k_w_per_m_k": 0.527, "along_x_y_and_z_at_300_k_w_per_m_k": [0.489, 0.518, 0.575], "by_temperature_w_per_m_k": {"100 K": 0.321, "150 K": 0.402, "200 K": 0.457, "250 K": 0.497, "300 K": 0.527, "400 K": 0.571, "500 K": 0.599, "600 K": 0.618}, "notes_on_the_results": {"cautions": ["In this cell, some interpolated modes away from Γ are imaginary, and are left out."]}}, "dielectric_response": {"method": "Perturbation theory in r²SCAN+rVV10 by our DFT code, on a shifted 2×2×2 mesh, with the ions' part from the harmonic modes at Γ. One soft mode can dominate that part in a cell.", "known_error": "These weren't themselves checked against measurements. In 356 oxide cells both constants were a median 2% above those of a method in VASP, whose static constant erred by about 25% against measured oxides. That one was 1.6 to 1.8 times too high for five of nine films with much La or Zr, and only 0.4 to 0.6 of the four highest measured constants, those of Nb₂O₅, SrTa₂O₆, LaLuO₃ and a bismuth borate.", "electronic_dielectric_constant": 2.6, "static_dielectric_constant": 7.72, "mean_born_charges_e": {"B": 2.22, "Ba": 2.61, "O": -1.77, "Si": 3.15}}, "run_times": ["r²SCAN+rVV10 relaxation, perturbation theory with a field and Allen–Feldman sums in our DFT code (99 atoms): 477 s on 16 vCPUs (AMD EPYC)."]}